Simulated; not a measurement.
{"step": "Ti(NH)I3* + H* → Ti(NH)I2* + HI*", "face": "TiN(100)", "about": "Part of a network of reactions for the thermal atomic layer deposition of TiN on itself. The slab was cut from the crystal at rev-vdW-DF2's lattice (a = 4.230 Å), and is 6.4 Å thick, with its lowest 50% of atoms held and N and Ti outermost. In rev-vdW-DF2 it had the lowest surface energy of 6 endings with the film's own formula, of 6 low-index faces that aren't polar, each in its smallest cell. In rev-vdW-DF2's tests of this slab with Cl, CO and an adatom, a finer k-mesh than the energies' moved an energy of adsorption by up to 0.03 eV (1.4%), a wider cell (where the site was the same) by 0.010 eV (0.5%), and more held layers by 0.12 eV (6.2%), where the percentages are of those energies' mean size. Its low work function can bring the program's warning of density in the vacuum, but 7.5 Å more vacuum moved the energies of NH₃, NH₂ and Br by under 0.001 eV (0.1% of their binding). Vibrations are taken on a rigid slab, so by the reduced mass the stretch of a bond to one of its N, other than H's, can be a quarter or more too low.", "method": "Plane-wave PAW DFT in our DFT code. rev-vdW-DF2 made the structures and vibrations, from starts that learned potentials proposed, and r²SCAN+rVV10, optB88-vdW and RPBE are single points on those structures. optB88-vdW is close kin to rev-vdW-DF2, so their agreement shows little, and RPBE has no dispersion, so it binds large fragments too weakly. A star marks what is adsorbed. Each fragment is alone in its cell on a clean face, where a film that grows is crowded and rough. Energies are electronic, with no zero-point energy unless they say so. The slab is Ti48N48, with its lowest 48 atoms held, in a cell of 1.07 nm² by 22.5 Å, with a dipole correction. Its k-mesh is 2×2 shifted for structures and 3×3 for energies, which are extrapolated from a Gaussian smearing of 0.2 eV. Each energy had a search for lower electronic states. rev-vdW-DF2's also tested for a magnet, and the other methods have spin only where it found one. Wavenumbers are with the slab held still, so by the reduced mass the stretch of a bond to one of its atoms is too low, by up to about half where that atom is much the lighter. Reactants and products are each at their lowest found, and apart, from runs that aren't among those timed here. Atoms count as bonded within 1.22 times the sum of their covalent radii plus 0.1 Å, and hollows of different stacking aren't told apart.", "search": "The learned potential PET-MAD began 36 scans and 80 guesses with the bonds half made, and refined the lowest, which it also tried at 24 other places. Another learned potential climbed from 32 copies of the lowest tops. DFT tried 2 of the lowest paths, and a lower one may exist. Moves between sites and conformers are taken to be faster than the step. One calculator jumped between all these structures, which is the likely cause of any warning on its trajectory's energy.", "known_errors": ["Against 15 barriers of small molecules on Ru, Rh, Ir and NiAl, derived from measurements (three are those of functionals that match molecular beams, one of them RPBE), the mean absolute error was 0.41 eV (46% of the mean size) in rev-vdW-DF2, 0.50 (55%) in r²SCAN+rVV10, 0.35 (39%) in optB88-vdW and 0.16 (18%) in RPBE. On average rev-vdW-DF2 put the 7 from the gas 0.56 eV (77%) too low, the 5 splittings on the surface 0.29 eV (31%) too low and the 3 recombinations 0.28 eV (22%) too high. In rev-vdW-DF2, 29 differences between them of over 0.2 eV (0.87 on average) were 58% off, and 86% had the right sign. So rev-vdW-DF2 missed our pass mark (0.2 eV and 25%, with differences under 50% off and 85% right in sign). RPBE met it. Trends between faces are barely tested. No measured case had a halogen, a precursor or a large ligand, or was on Mo or a silicide.", "In all 26 whole reactions that were checked against tabulated enthalpies (of metal halides, carbonyls and RuO₄), all four methods put the way from the gaseous precursor to the film too far uphill, by a mean 1.6 to 1.9 eV a molecule (47% to 57% of the mean size). Their spread doesn't show this error, and how it's shared among the steps is unknown.", "A random 162 steps were searched again on PET-MAD alone, about three times as hard and from another seed. In rev-vdW-DF2 its top was over 0.1 eV lower (about 14% of a typical barrier) in 24, and that much higher in 11. Only 10 of the lower ones were converged saddles that lead to the products, and those were at most 0.5 eV lower.", "As a test of the program alone, VASP made r²SCAN+rVV10 single points on the same structures for 1099 steps of smaller fragments without spin. Its barriers differed from our DFT code's by a mean 0.004 eV (0.6% of their mean size), and by at most 0.03."], "outcome": "On the lowest proposed path DFT couldn't converge this step's saddle, so the barrier is only an estimate, which may be too high or too low. The top is no stationary point: DFT relaxed it with its reacting coordinates held where PET-MAD's path was highest, and with springs on any other bond within the adsorbate that was about to part. ", "reaction_energy_eV": {"rev-vdW-DF2": 1.58, "r²SCAN+rVV10": 1.93, "optB88-vdW": 1.68, "RPBE": 1.33, "range": "0.60 eV, 37% of their mean size (0.35 eV without RPBE)", "signs": "agree"}, "in_rev-vdW-DF2": {"apart": {"Ti(NH)I3*": "Ti to 1 N and 4 Ti; I to 1 Ti (×3); N to 1 Ti", "H*": "H to 1 Ti", "Ti(NH)I2*": "Ti to 1 N and 4 Ti; I to 1 Ti (×2); N to 1 Ti", "HI*": "I to 1 Ti"}, "at_the_top": {"bonds_to_the_slab_Å": {"Ti1–N(s)": [1.99], "Ti1–Ti(s)": [2.78, 3.08, 3.12, 3.38], "I2–Ti(s)": [3.12], "I3–Ti(s)": [3.04], "I4–Ti(s)": [3.11], "N5–Ti(s)": [2.05]}, "own_bonds_Å": {"Ti1–I3": 2.69, "Ti1–I4": 2.68, "Ti1–N5": 1.79, "N5–H6": 1.02, "I2–H7": 1.73}, "bader_charge_e": -0.52, "bader_charges_e": {"Ti1": 1.62, "I2": -0.14, "I3": -0.57, "I4": -0.58, "N5": -1.26, "H6": 0.37, "H7": 0.03}, "work_function_eV": {"clean": 3.17, "with_it": 4.0}, "d_band_centre_of_the_bonded_atoms_when_clean_eV": 0.79, "largest_move_of_a_slab_atom_Å": 0.19, "wavenumbers_cm-1": "39i 25 29 41 51 58 62 70 105 157 204 289 308 387 398 403 519 558 768 1321 3422", "structure_Å": "Ti1 0.00 0.00 2.10; I2 -4.78 1.16 2.99; I3 -0.87 2.39 2.97; I4 -0.36 -2.49 3.01; N5 1.76 0.28 2.06; H6 2.56 0.42 2.69; H7 -3.66 1.41 1.69; Ti(s) 1.82 0.33 0.02; Ti(s) -2.48 -0.54 -0.13; Ti(s) 0.08 -2.26 -0.06; Ti(s) -0.76 2.07 -0.05; N(s) -0.33 -0.09 0.14; Ti(s) -4.95 1.16 -0.13"}}, "notes": ["In rev-vdW-DF2, r²SCAN+rVV10 the top lies below the reactants or the products, so the barrier is only the rise to the higher of those."], "run_times": ["a search for a fragment's poses with the learned potential PET-MAD (102 atoms): 435 s on 16 vCPUs (AMD EPYC).", "a search for a step's saddles with the learned potential PET-MAD (103 atoms): 3,440 s on 16 vCPUs (AMD EPYC).", "rev-vdW-DF2 search for a saddle and its ends in our DFT code, with the learned potential PET-MAD choosing the steps (103 atoms): 3,038 s on 16 vCPUs (Intel Xeon).", "rev-vdW-DF2 relaxation of a slab in our DFT code (96 atoms): 72 s on 16 vCPUs (Intel Xeon).", "rev-vdW-DF2 single point on a slab in our DFT code, with a search for lower electronic states, 3 runs (96 to 103 atoms): 50 to 686 s each on 16 vCPUs (AMD EPYC, Intel Xeon).", "r²SCAN+rVV10 single point on a slab in our DFT code, with a search for lower electronic states, 2 runs (96 to 103 atoms): 131 to 435 s each on 16 vCPUs (AMD EPYC, Intel Xeon).", "optB88-vdW single point on a slab in our DFT code, with a search for lower electronic states, 2 runs (96 to 103 atoms): 71 to 105 s each on 16 vCPUs (AMD EPYC, Intel Xeon).", "RPBE single point on a slab in our DFT code, with a search for lower electronic states, 2 runs (96 to 103 atoms): 42 to 47 s each on 16 vCPUs (Intel Xeon).", "searches for saddles and their ends with a learned potential, and not DFT (103 atoms): 19 s on one shared H100.", "rev-vdW-DF2 force constants of an adsorbate by finite differences in our DFT code, 2 runs (103 atoms): 278 to 676 s each on 16 vCPUs (AMD EPYC, Intel Xeon)."]}